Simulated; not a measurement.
{"material": "Fm-3m HoTe(100) on Ccce AuSn₄(010)", "family": "joints between two conductors", "design": {"substrate": "AuSn4", "film": "HoTe", "fit": 1}, "method": "One abrupt interface between two stoichiometric slabs in vacuum, at 0 K, with the film strained to the substrate. Indices are on the axes of each space group's standard setting. Each crystal was relaxed beforehand in r²SCAN+rVV10 in VASP. The learned potential PET-MAD ranked its faces and endings, and with D3 chose the arrangement, and but for magnetic metals and some other magnets set the film's thinning and inner displacements and each slab's far face, which DFT holds as they are. r²SCAN+rVV10 in our DFT code (PAW, 480 eV, dipole correction) relaxed up to 6 Å on each side of the interface, and the same atoms of each slab alone, for up to three pairs of endings. The values are those of the pair with the highest work of separation less the cost of its two cuts, which is the potential's less what the bare slabs gain in DFT.", "check_against_measurements": {"summary": "The works were compared with published values for 30 pairs. The 6 pairs of solid elements, whose values rest on estimated surface energies, were 0.27 J/m² off (root mean square), but the 24 of a metal on a carbide, nitride or boride, mostly measured as liquid drops and then raised by 28% (the median by which the solid metals' calculated surface energies exceed their liquids' measured surface tensions), were 1.3 J/m² too high on average, and their differences hardly beat predicting none (1.15 against 1.26 J/m²). The work functions of 41 faces, nearly all of elements, were 0.31 eV off, and 0.11 eV too low on average. Works between other compounds, and the distance, are unchecked. About a fifth of the library was added after this comparison: most of its magnets, ordered alloys and semimetals, every crystal of over 24 atoms, and those with Pr, Nd or a noble gas.", "properties": {"work of separation": {"bar": "missed, with an error in a change of 1.18 J/m², against a bar of 0.45 and 1.44 for predicting no change", "least_change_taken_as_resolved": "1.45 J/m²"}, "contact potential": {"bar": "missed, with an error in a change of 0.41 eV, against a bar of 0.30 and 0.82 for predicting no change", "least_change_taken_as_resolved": "0.45 eV"}}}, "known_limit": "Where our DFT code holds a lanthanide's 4f shell in the core, it uses pslibrary's PAW files with an added f projector. That projector was set by agreement with VASP, so a repeat in VASP isn't wholly independent.", "warnings": ["The 4f electrons of Ho are held in the core, as for a trivalent atom, by pslibrary's PAW files with an added f projector that was set by agreement with VASP.", "Nothing tests how far the two crystals would react in time, or whether this interface could be grown. Other faces, endings or oxygen contents can give very different values."], "caution": "Some of these results are doubtful; see the notes after them.", "substrate": {"formula": "AuSn4", "space_group": "Ccce", "lattice_lengths_A": [6.533, 11.803, 6.516], "face": "(010)", "cells_in_the_ending": 1, "outer_planes_before_relaxing": "Au, Sn₄ at 1.5 Å (the cut goes through a plane of Au₂, and leaves it partly filled, with Au)", "on_the_relaxed_bare_face": "each element's outermost atom lies at a depth of 0.0 Å for Au and 0.4 Å for Sn", "bare_work_function_eV": 4.35}, "film": {"formula": "HoTe", "space_group": "Fm-3m", "lattice_lengths_A": [6.089, 6.089, 6.089], "face": "(100)", "cells_in_the_ending": 1, "outer_planes_before_relaxing": "HoTe, HoTe at 3.0 Å", "on_the_relaxed_bare_face": "each element's outermost atom lies at a depth of 0.0 Å for Te and 0.8 Å for Ho", "note": "The lattice lengths are the unstrained crystal's, and the bare levels the strained film's.", "bare_work_function_eV": 3.53}, "fit": "5 cells of HoTe(100) on 2 of AuSn₄(010), with [01-3] along [101], in 85.1 Å² and 80 atoms; the film is strained by −4.0% and −4.3% in the plane and +0.5% along its normal", "values": {"work_of_separation_J_per_m2": 1.16, "shortest_distance_across_A": 2.99, "contact_potential_eV": -0.81}, "standard_errors": {}, "definitions": {"work_of_separation_J_per_m2": "The energy to part the interface into two relaxed slabs, with the film still strained.", "shortest_distance_across_A": "The shortest distance between an atom of the substrate and one of the film.", "contact_potential_eV": "The film's work function less the substrate's, on the bare faces that join."}, "search": ["the learned potential PET-MAD, with D3's dispersion, relaxed 32 placings, and has a work of separation of 1.08 J/m² for this one", "AuSn₄ ends, before relaxing and in one cell of its face, in Au, Sn₄ at 1.5 Å (the cut goes through a plane of Au₂, and leaves it partly filled, with Au)", "HoTe ends, before relaxing and in one cell of its face, in HoTe, HoTe at 3.0 Å", "the potential has no spin, and was given Y in place of Ho"], "other_endings": [], "bonding": "shortest distance across 2.99 Å (Ho–Au, the film's atom first); contacts within 1.17 times their covalent radii and 0.7 Å of both atoms' shortest: Ho–Au 4.7 per nm² at 2.99 Å, Ho–Sn 18.8 per nm² at 3.11–3.33 Å", "structure": {"cell_A": [[6.516, 6.533, 0.0], [-6.516, 6.533, 0.0], [0.0, 0.0, 38.4]], "symbols": "Au Sn Sn Sn Sn Sn Sn Sn Sn Au Au Sn Sn Sn Sn Sn Sn Sn Sn Au Au Sn Sn Sn Sn Sn Sn Sn Sn Au Au Sn Sn Sn Sn Sn Sn Sn Sn Au Ho Te Ho Te Ho Te Ho Te Ho Te Ho Te Ho Te Ho Te Ho Te Ho Te Ho Te Ho Te Ho Te Ho Te Ho Te Ho Te Ho Te Ho Te Ho Te Ho Te", "substrate_atoms": 40, "positions_from_the_learned_potential_A": [[-0.0, 13.06, 7.68], [-1.82, 11.2, 8.13], [1.81, 1.85, 8.12], [-1.86, 8.36, 8.07], [1.85, 4.7, 8.06], [5.44, 5.46, 10.93], [1.08, 1.08, 10.93], [-2.18, 8.73, 10.96], [2.18, 4.35, 10.96], [-0.0, 3.27, 12.48], [-3.26, 6.53, 12.48], [-1.04, 7.62, 14.02], [1.04, 5.45, 14.02], [4.3, 4.4, 14.1], [-4.31, 8.66, 14.1], [-0.83, 8.47, 16.8], [0.84, 4.54, 16.79], [4.49, 5.74, 16.79], [-4.49, 7.28, 16.79], [-3.25, 9.77, 17.01], [-0.0, 6.52, 7.68], [-1.82, 4.67, 8.13], [1.81, 8.38, 8.12], [4.66, 8.36, 8.07], [-4.66, 4.7, 8.06], [-1.07, 5.46, 10.93], [1.08, 7.62, 10.93], [-2.18, 2.19, 10.96], [-4.34, 4.35, 10.96], [-0.0, 9.8, 12.48], [3.26, 6.53, 12.48], [-1.03, 1.1, 14.06], [1.03, 11.98, 14.07], [-2.21, 4.38, 14.08], [2.21, 8.68, 14.09], [-0.77, 2.02, 16.83], [0.78, 11.0, 16.82], [-1.97, 5.66, 16.77], [1.98, 7.35, 16.77], [3.26, 9.77, 17.06], [-1.29, 3.88, 29.79], [0.01, 6.5, 30.72], [0.01, 6.49, 27.59], [-1.29, 3.88, 26.68], [-1.29, 3.89, 23.46], [0.01, 6.5, 24.02], [0.0, 6.51, 19.18], [-1.28, 3.9, 20.45], [1.31, 9.11, 29.79], [-3.9, 5.19, 30.72], [-3.9, 5.19, 27.59], [1.31, 9.11, 26.68], [1.31, 9.11, 23.45], [-3.9, 5.19, 23.96], [-3.89, 5.2, 19.28], [1.28, 9.11, 20.44], [0.01, 13.03, 29.79], [1.31, 2.58, 30.72], [1.31, 2.58, 27.59], [0.01, 13.03, 26.68], [0.01, 13.03, 23.42], [1.31, 2.58, 23.98], [1.31, 2.59, 19.25], [0.0, 13.04, 20.41], [2.61, 5.19, 29.79], [3.92, 7.8, 30.72], [3.92, 7.8, 27.59], [2.62, 5.19, 26.68], [2.61, 5.19, 23.45], [3.92, 7.8, 23.97], [3.9, 7.81, 19.28], [2.6, 5.21, 20.44], [-2.6, 7.8, 29.79], [-1.3, 10.42, 30.72], [-1.29, 10.41, 27.59], [-2.6, 7.8, 26.68], [-2.59, 7.8, 23.45], [-1.29, 10.42, 23.98], [-1.3, 10.42, 19.25], [-2.59, 7.8, 20.44]], "relaxed_positions_A": [[-0.0, 13.06, 7.68], [-1.82, 11.2, 8.13], [1.81, 1.85, 8.12], [-1.86, 8.36, 8.07], [1.85, 4.7, 8.06], [5.44, 5.46, 10.93], [1.08, 1.08, 10.93], [-2.18, 8.73, 10.96], [2.18, 4.35, 10.96], [0.0, 3.27, 12.48], [-3.26, 6.53, 12.48], [-1.03, 7.63, 14.04], [1.03, 5.44, 14.04], [4.3, 4.41, 14.06], [-4.31, 8.65, 14.07], [-0.83, 8.51, 16.81], [0.84, 4.52, 16.81], [4.51, 5.72, 16.78], [-4.5, 7.31, 16.78], [-3.26, 9.78, 17.09], [-0.0, 6.52, 7.68], [-1.82, 4.67, 8.13], [1.81, 8.38, 8.12], [4.66, 8.36, 8.07], [-4.66, 4.7, 8.06], [-1.07, 5.46, 10.93], [1.08, 7.62, 10.93], [-2.18, 2.19, 10.96], [-4.34, 4.35, 10.96], [0.0, 9.8, 12.48], [3.26, 6.53, 12.48], [-1.02, 1.1, 14.08], [1.02, 11.97, 14.08], [-2.22, 4.39, 14.04], [2.22, 8.67, 14.05], [-0.79, 2.02, 16.87], [0.79, 11.01, 16.87], [-1.98, 5.67, 16.75], [1.99, 7.36, 16.75], [3.26, 9.78, 17.12], [-1.3, 3.89, 29.66], [0.0, 6.51, 30.59], [0.0, 6.51, 27.47], [-1.3, 3.89, 26.56], [-1.29, 3.9, 23.41], [0.01, 6.51, 23.87], [0.0, 6.51, 19.12], [-1.28, 3.91, 20.41], [1.3, 9.12, 29.66], [-3.91, 5.2, 30.59], [-3.91, 5.2, 27.47], [1.31, 9.12, 26.56], [1.3, 9.12, 23.41], [-3.91, 5.2, 23.8], [-3.9, 5.2, 19.29], [1.28, 9.11, 20.41], [0.0, 13.04, 29.66], [1.3, 2.59, 30.59], [1.31, 2.59, 27.47], [0.0, 13.04, 26.56], [0.0, 13.04, 23.4], [1.31, 2.59, 23.81], [1.32, 2.6, 19.27], [0.0, 13.05, 20.39], [2.61, 5.2, 29.66], [3.91, 7.81, 30.59], [3.91, 7.81, 27.47], [2.61, 5.2, 26.56], [2.61, 5.21, 23.41], [3.92, 7.82, 23.8], [3.91, 7.83, 19.29], [2.6, 5.23, 20.41], [-2.6, 7.81, 29.66], [-1.3, 10.43, 30.59], [-1.3, 10.43, 27.47], [-2.6, 7.81, 26.56], [-2.6, 7.81, 23.41], [-1.3, 10.43, 23.81], [-1.31, 10.43, 19.27], [-2.59, 7.8, 20.41]], "largest_force_eV_per_A": 0.016}, "notes_on_the_results": {"warnings": ["The joined cell has rearranged, moving an atom of Au in AuSn₄ by 1.3 Å and an atom of Ho in HoTe by 1.3 Å, and another search could end elsewhere.", "In the joined cell, through much of the slab of HoTe, some distances between neighbours have changed by about 0.6 Å beyond any strain, so it may no longer have the structure that is named."]}, "run_times": ["structure search with the learned potential PET-MAD and D3 (80 atoms): 166 s on 16 vCPUs (AMD EPYC).", "r²SCAN+rVV10 relaxation of a slab in our DFT code, 3 runs (40 to 80 atoms): 52 to 188 s each on 16 vCPUs (AMD EPYC, Intel Xeon).", "r²SCAN+rVV10 single point of a slab in our DFT code, 3 runs (40 to 80 atoms): 52 to 199 s each on 16 vCPUs (Intel Xeon)."]}